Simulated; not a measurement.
{"formula": "BaSiH6", "space_group": "R-3m", "property": "effective masses", "method": {"name": "r²SCAN without spin–orbit coupling or phonons, as the bare bands' conductivity masses, averaged over each edge's carriers at 300 K", "program": "The DFT code and BoltzTraP2 26.3.1", "known_error": "In our tests against HSE06 with spin–orbit coupling, r²SCAN's mean masses were 8% off for the electrons of 12 semiconductors and 13% off for the holes of nine, which were mostly too light."}, "notes": ["A carrier's mass is the harmonic mean over directions.", "The distance to the next band is the least at one k-point, among the states within 0.1 eV of the edge.", "Coordinates of k are in the reciprocal axes of the conventional cell.", "The remaining notes are on the crystal's structure and ground state.", "The gap in r²SCAN is typically 20 to 30% too narrow, by our tests."], "caution": "The crystal's structure or ground state is in some doubt; see the notes after the results.", "structure": {"cell": {"a": 4.853, "c": 12.655}, "sites": [["Ba", "3a", 0, 0, 0], ["Si", "3b", 0, 0, 0.5], ["H", "18h", 0.1558, 0.8442, 0.4288]], "relaxed_in": "r²SCAN", "starting_structure": "a calculated one from the Alexandria database"}, "values": {"electron_mass_mₑ": 0.44, "electron_masses_by_direction_mₑ": {"in the ab plane": 0.66, "along c": 0.27}, "electron_density_of_states_mass_mₑ": 0.48, "effective_density_of_conduction_states_at_300_K_per_cm3": 8.3e+18, "conduction_bottom_at": "Γ", "distance_to_the_next_conduction_band_eV": 0.86, "hole_mass_mₑ": 1.0, "hole_masses_by_direction_mₑ": {"in the ab plane": 1.2, "along c": 0.72}, "hole_density_of_states_mass_mₑ": 3.6, "effective_density_of_valence_states_at_300_K_per_cm3": 1.7e+20, "valence_top_at": "zone-boundary point k = (0, 0.5, 1)", "distance_to_the_next_valence_band_eV": 1.04}, "ground_state": {"method": "r²SCAN", "program": "dft", "energy_above_hull_meV_per_atom": 12, "magnetic_order": "none"}, "notes_on_the_results": {"notes": ["The remaining notes are on the crystal's structure and ground state.", "The crystal lies 12 meV per atom above another structure of this formula, one from our own calculations in space group C2/c."]}, "run_times": {"this_property": ["r²SCAN single point with band energies, 5 runs (8 atoms, 5×5×5 k-mesh): from 7 s (bands at 85 k-points) to 9 s (bands at 320 k-points) on 4 vCPUs (Intel Xeon), summing to 39 s.", "BoltzTraP2, band interpolation and Boltzmann transport (8 atoms, 3 bands, 587 irreducible k-points): 8 s on 4 vCPUs (AMD EPYC).", "Together these used 3.1 vCPU-minutes."]}}